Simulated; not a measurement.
{"formula": "TaPtSi", "space_group": "P-62m", "property": "relaxed structure and formation energy", "method": {"name": "r²SCAN", "program": "our DFT code", "known_error": "On alloys and other crystals with few anions or none in our tests, it missed measured formation enthalpies by 0.05 eV per atom and volumes by 1.5% on average. Its competing phases and elements may have used any of our builds. Put on one zero, their energies agreed within 0.13 meV per atom in nine of ten, but about one magnetic run in fifty ended in another state."}, "notes": ["A learned potential took the relaxation's first steps, and DFT finished it. No distortion of lower symmetry was looked for, except any that an order of spins or orbitals brings, so the crystal may be unstable against one.", "The values with spin–orbit coupling rest on a further run, with no atom moved. All the others leave it out. In our tests on six compounds, our DFT code and VASP differed by 0.01 eV per atom on average in the coupling's effect on the formation energy.", "The hull is built from a list of measured and predicted phases of these elements, in the same method. Most of those were relaxed by a learned potential and then loosely by DFT, which in a few left the potential's cell as it was.", "In our tests the cohesive energies of 22 transition metals missed by 0.4 eV per atom on average, and a compound carries its elements' errors in proportion.", "The states at the Fermi level are averaged over about 0.1 eV.", "A label such as Si1 counts that element's sites, in the structure's order.", "The formation energy is relative to bcc Ta, fcc Pt and diamond Si."], "structure": {"cell": {"a": 6.384, "c": 3.859}, "sites": [["Ta", "3f", 0.4073, 0, 0], ["Pt", "3g", 0.7349, 0, 0.5], ["Si", "1a", 0, 0, 0], ["Si", "2d", "1/3", "2/3", 0.5]], "relaxed_in": "r²SCAN", "before_relaxation": {"source": "a calculated one from the Open Quantum Materials Database", "space_group": "P-62m", "cell": {"a": 6.424, "c": 3.884}, "sites": [["Ta", "3f", 0.4078, 0, 0], ["Pt", "3g", 0.7353, 0, 0.5], ["Si", "1a", 0, 0, 0], ["Si", "2d", "1/3", "2/3", 0.5]]}}, "values": {"formation_energy_eV_per_atom": -0.705, "energy_above_hull_meV_per_atom": 50, "cohesive_energy_eV_per_atom": 6.81, "band_gap_eV": 0.0, "states_at_fermi_level_per_eV_per_atom": 0.52, "unenhanced_sommerfeld_coefficient_mJ_per_K2_per_mol_of_atoms": 1.23, "density_g_per_cm3": 14.78, "volume_Å3_per_atom": 15.13, "magnetic_order": "none", "formation_energy_with_spin_orbit_eV_per_atom": -0.694, "band_gap_with_spin_orbit_eV": 0.0, "states_at_fermi_level_with_spin_orbit_per_eV_per_atom": 0.52, "dimensions_of_bonding": 3, "is_polar": false, "nearest_neighbours_Å": {"Pt–Si": 2.38, "Ta–Si": 2.6}, "neighbours": {"Ta": "5 Si (1 at 2.60 and 4 at 2.73 Å), 6 Pt (2 at 2.85 and 4 at 2.99 Å) and 4 Ta at 3.35 Å", "Pt": "4 Si (2 at 2.38 and 2 at 2.57 Å), 6 Ta (2 at 2.85 and 4 at 2.99 Å) and 2 Pt at 2.93 Å [distorted cuboctahedron]", "Si1": "6 Pt at 2.57 Å and 3 Ta at 2.60 Å", "Si2": "3 Pt at 2.38 Å and 6 Ta at 2.73 Å"}, "shortest_distances_of_other_pairs_Å": {"Si–Si": 3.69}, "lowest_mixture_of_other_formulas": [{"formula": "Ta5Si3", "space_group": "I4/mcm", "share_of_atoms": 0.5, "formation_energy_eV_per_atom": -0.669, "structure_is_from": "the Materials Project"}, {"formula": "Pt2Si", "space_group": "I4/mmm", "share_of_atoms": 0.438, "formation_energy_eV_per_atom": -0.769, "structure_is_from": "the Materials Project"}, {"formula": "TaPt2", "space_group": "Cmcm", "share_of_atoms": 0.062, "formation_energy_eV_per_atom": -0.817, "structure_is_from": "the Materials Project"}], "energy_above_that_mixture_meV_per_atom": 16}, "notes_on_the_results": {"notes": ["The crystal lies 50 meV per atom above another structure of this formula, one from the Materials Project in space group Pnma. That structure has a formation energy of −0.755 eV per atom and 15.1 Å³ per atom, and is listed with 12 atoms in its primitive cell. On its own mesh of k-points, that structure's gap is zero in r²SCAN.", "No lower state came from starting with parallel or opposed spins."]}, "run_times": {"relaxation_and_ground_state": ["The learned potential PET-MAD, first guess at the structure, which DFT may not use (9 atoms): 11 s on 4 vCPUs (Intel Xeon).", "Our DFT code, r²SCAN single point, 9 runs: from 11 s (9 atoms, 324 k-points, light settings) to 50 s (18 atoms, 180 k-points, spin-polarised, light settings) on 4 vCPUs (Intel Xeon), summing to 3.7 min.", "Our DFT code, r²SCAN single point, 3 runs (18 atoms, spin-polarised, light settings): from 13 s to 33 s (both of those: 180 k-points) on 16 vCPUs, summing to 79 s.", "Our DFT code, r²SCAN relaxation (9 atoms, 360 k-points, 6 steps): 25 s on 4 vCPUs (Intel Xeon).", "Our DFT code, r²SCAN single point with band energies (9 atoms, 360 k-points, bands at 168 k-points): 17 s on 16 vCPUs (Intel Xeon).", "Our DFT code, r²SCAN single point with density of states (9 atoms, 200 k-points, 1,600-point k-mesh for the density of states): 26 s on 4 vCPUs (Intel Xeon).", "Our DFT code, r²SCAN+SOC single point with density of states (9 atoms, 200 k-points, 1,600-point k-mesh for the density of states): 24 s on 16 vCPUs (Intel Xeon).", "Together these used 51 vCPU-minutes."]}}